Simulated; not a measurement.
{"formula": "HgIn2Te4", "space_group": "I-42m", "property": "the gap and the moments in a hybrid functional", "method": {"name": "a hybrid functional, starting from the crystal as relaxed in r²SCAN+rVV10", "program": "dft", "settings": {"hybrid": "r2SCANh"}, "run_in": "r²SCANh", "as_run": ["The DFT code calculated the crystal as relaxed in r²SCAN+rVV10, with no atom moved, in r²SCANh, which has 10% exact exchange at every range, with the rest of exchange and correlation from r²SCAN."], "in_general": "Bands and any moments are made self-consistent in the hybrid from the ground state's magnetic order, with atoms held and without spin–orbit coupling. The less a crystal screens, the more exact exchange it needs. In our tests against 125 nonmagnetic solids' measured gaps, HSE06 was mostly nearer where PBE0 gave under 5 eV, which averaged 0.5 too wide. PBE0 was nearer above. Beyond 6.5 eV both fell short. The DFT code gives the levels and the moments, and our own scripts find the band edges among them.", "caveats": ["Spin–orbit coupling, which is left out, may narrow this gap. In our tests on 257 tellurides, pooled over methods from PBE and r²SCAN to hybrids and G₀W₀, it took 0.2 eV off the gap in the median, and up to 0.6.", "Two orderings of Hg and In have been reported. This is the one in I-42m, and the one in I-4 is calculated apart."]}, "notes": ["The DFT code calculated the crystal as relaxed in r²SCAN+rVV10, with no atom moved, in r²SCANh, which has 10% exact exchange at every range, with the rest of exchange and correlation from r²SCAN."], "structure": {"cell": {"a": 6.217, "c": 12.663}, "sites": [["Hg", "2a", 0, 0, 0], ["In", "4d", 0, 0.5, 0.25], ["Te", "8i", 0.2794, 0.2794, 0.1131]], "relaxed_in": "r²SCAN+rVV10", "starting_structure": "a guess, made by ordering Hg and In as in a defect stannite, in the cell of an entry of the Crystallography Open Database"}, "values": {"band_gap_by_r²SCANh_in_eV": 1.33}, "notes_on_the_results": {"notes": ["Band gap (r²SCANh): 1.33 eV, direct, at Γ. Spin–orbit coupling, which is left out, may narrow this gap. In our tests on 257 tellurides, pooled over methods from PBE and r²SCAN to hybrids and G₀W₀, it took 0.2 eV off the gap in the median, and up to 0.6. r²SCAN+rVV10's own gap is 0.86 eV, and direct."]}, "run_times": {"this_calculation": ["r²SCANh single point (7 atoms, 75 k-points): 23 s on 16 vCPUs (AMD EPYC).", "r²SCANh single point with band energies (7 atoms, 75 k-points, bands at 4 k-points): 2.4 min on 16 vCPUs (Intel Xeon).", "Together these used 45 vCPU-minutes."]}}